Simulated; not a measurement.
{"formula": "Hg2BeTe3", "space_group": "Cmc2_1", "property": "dielectric response", "method": {"name": "r²SCAN perturbation theory for the field, and r²SCAN+rVV10 finite displacements for the vibrations, at 0 K", "program": "dft", "known_error": "In our tests against measurements, in r²SCAN, electronic permittivities of main-group and closed-shell compounds were typically 4% too high (65 crystals), and static ones under 20 were 4% off (85, mostly measured at room temperature)."}, "notes": ["In our tests on crystals that have gaps under 1.5 eV and no Pb or Bi, the electronic permittivity was up to 40% off.", "The indices and the reflectance, at normal incidence, hold well below the gap and above the vibrations, and the polarisability is by Clausius and Mossotti's relation. A single permittivity is a mean over directions, and the single index and the reflectance follow from the mean electronic permittivity. The principal indices are listed lowest first, and the birefringence is their spread.", "Tensors have x along a and y in the plane of a and b, and a Born tensor is that of the atom at its site's listed position, with a row for each direction of the field. An element's sites are numbered in the structure's order.", "The listed frequencies are harmonic, at Γ and transverse, with each degenerate set given once. Stability away from Γ wasn't calculated.", "The static permittivity is for a cell that keeps its shape, so it leaves out any part from a piezoelectric strain.", "The values leave out spin–orbit coupling.", "The remaining notes are on the crystal's structure and ground state.", "Without spin–orbit coupling, a narrow gap in r²SCAN+rVV10 of a compound of Sb, Te, Hg or Tl can be too wide as well as too narrow.", "With spin–orbit coupling a gap in r²SCAN+rVV10 is usually too narrow, so it needn't be nearer the real one than the gap without."], "caution": "Some of these results are doubtful; see the notes after them.", "values": {"static_permittivity": 15.9, "electronic_permittivity": 10.2, "ionic_permittivity": 5.63, "refractive_index": 3.2, "principal_refractive_indices": [3.146, 3.223, 3.233], "birefringence": 0.088, "reflectance_below_the_gap": 0.274, "electronic_polarisability_Å3_per_formula_unit": 32.3, "static_permittivity_tensor": [[15.8, 0, 0], [0, 15.9, 0], [0, 0, 15.9]], "electronic_permittivity_tensor": [[10.4, 0, 0], [0, 10.5, 0], [0, 0, 9.9]], "born_charges_e": [{"site": "Hg", "mean": 2.67, "tensor": [[2.66, -0.1, 0.17], [0.18, 2.67, -0.14], [-0.22, 0.17, 2.69]]}, {"site": "Be", "mean": 1.47, "tensor": [[1.52, 0, 0], [0, 1.31, -0.2], [0, 0.3, 1.59]]}, {"site": "Te1", "mean": -2.24, "tensor": [[-1.91, 0, 0], [0, -2.24, 0.11], [0, -0.18, -2.57]]}, {"site": "Te2", "mean": -2.29, "tensor": [[-2.47, 0.2, 0.02], [0.13, -2.2, -0.09], [0.12, -0.02, -2.2]]}], "infrared_active_frequencies_cm-1": [21, 29, 38, 40, 46, 53, 72, 93, 96, 113, 117, 129, 129, 132, 137, 137, 140, 146, 147, 150, 409, 418, 419, 426, 444], "permittivity_that_each_adds": [0.01, 0.0, 0.33, 0.31, 0.42, 0.4, 1.01, 1.04, 0.65, 0.14, 0.11, 0.09, 0.31, 0.02, 0.24, 0.03, 0.02, 0.04, 0.0, 0.0, 0.08, 0.02, 0.1, 0.16, 0.09], "other_optical_frequencies_cm-1": [22, 33, 52, 104, 115, 134, 140, 435], "highest_polar_longitudinal_frequency_cm-1": 450}, "structure": {"cell": {"a": 13.102, "b": 7.596, "c": 7.195}, "sites": [["Hg", "8b", 0.1584, 0.1696, 0], ["Be", "4a", 0, 0.3459, 0.494], ["Te", "4a", 0, 0.3686, 0.8377], ["Te", "8b", 0.1506, 0.1866, 0.391]], "relaxed_in": "r²SCAN+rVV10", "starting_structure": "a calculated one from the Open Quantum Materials Database"}, "ground_state": {"method": "r²SCAN+rVV10", "program": "dft", "energy_above_hull_meV_per_atom": 13, "magnetic_order": "none"}, "notes_on_the_results": {"notes": ["The least direct gap is only 0.81 eV in r²SCAN, whose gaps are usually too narrow, so the electronic permittivity and the figures that follow from it may be too large. In our tests r²SCAN's ε∞ was 7% above measurement in GaAs, but 29% in Cu₂O, whose band edge has d states.", "Of the 5.63 that the ions add to the mean permittivity, 1.04 comes from the vibration at 93 cm⁻¹ (kinetic energy 51% Hg and 48% Te), 1.01 from that at 72 cm⁻¹ (67% Te and 28% Hg) and 0.65 from that at 96 cm⁻¹ (56% Hg and 43% Te). The lowest vibration that adds 0.1 or more is at 38 cm⁻¹ (74% Hg and 25% Te), and adds 0.33. The polar vibrations' mean frequency, weighted by what each adds and taken over inverse squares, is 68 cm⁻¹.", "The lowest optical vibration's kinetic energy is 75% Hg and 25% Te, and the highest one's 97% Be."]}, "run_times": {"this_property": ["r²SCAN+rVV10 finite-difference Γ-point phonons with their ground state (12 atoms, 72 k-points): 3.3 min on 16 vCPUs (AMD EPYC).", "r²SCAN DFPT permittivity and Born charges with their ground state (12 atoms, 72 k-points, further k-points of its own for the field's response): 99 s on 16 vCPUs (AMD EPYC).", "Together these used 79 vCPU-minutes."]}}